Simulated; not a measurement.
{"formula": "IrSi", "space_group": "Pnma", "property": "relaxed structure and ground state", "method": {"name": "LDA", "program": "dft", "in_general": "The crystal is relaxed with density functional theory in a plane-wave PAW code, using LDA, the local density approximation, with spin. DFT starts from a learned potential's guess (PET-MAD or PET-OMat) where that lies near the starting structure, and from the starting structure too where the guess goes far. A few collinear magnetic orders are tried wherever a moment survives, and the relaxation keeps the starting symmetry unless such an order lowers it. All this is at 0 K, for perfectly ordered crystals, without zero-point energy, spin–orbit coupling, a Hubbard U or long-range dispersion forces.", "caveats": ["Its PAW files were made for PBE, and in tests two programs' LDA formation energies typically differed by 0.01 eV per atom, and by 0.02 in oxides."]}, "structure": {"cell": {"a": 5.497, "b": 3.227, "c": 6.218}, "sites": [["Ir", "4c", 0.0041, 0.25, 0.2043], ["Si", "4c", 0.1826, 0.25, 0.5636]], "relaxed_in": "LDA", "starting_structure": "a measured one from the Crystallography Open Database", "before_relaxation": {"space_group": "Pnma", "cell": {"a": 5.558, "b": 3.211, "c": 6.273}, "sites": [["Ir", "4c", 0.005, 0.25, 0.2], ["Si", "4c", 0.19, 0.25, 0.57]]}}, "values": {"volume_Å3_per_atom": 13.79, "density_g_per_cm3": 13.27, "formation_energy_eV_per_atom": -0.731, "band_gap_eV": 0.0, "magnetic_order": "none"}, "measured": ["Measured at an unlisted temperature: a = 5.558 Å, b = 3.211 Å and c = 6.273 Å (Korst et al., Journal of Physical Chemistry 61, 1541, 1957; COD 1527672). The relaxed volume is 1.5% smaller. In the measured cell, the relaxed fractional coordinates put every atom within 0.06 Å of its measured place."], "notes_on_the_results": {"notes": ["Relaxed IrSi: space group Pnma, 8 atoms in the primitive cell, 13.79 Å³ per atom, 13.27 g/cm³", "Neighbours: Ir has 6 Si at 2.40 to 2.52 Å and 4 Ir (2 at 2.81 and 2 at 3.01 Å). Si has 6 Ir at 2.40 to 2.52 Å and 2 Si at 2.69 Å.", "Formation energy: −0.731 eV per atom, from fcc Ir (space group Fm-3m) and Si (space group Fd-3m).", "Magnetism: no moments. No lower state came from starting with parallel spins.", "Band gap (LDA): none, so it is a metal. The density of states at the Fermi level, averaged over about 0.1 eV, is 0.37 per eV per atom."]}, "run_times": {"this_calculation": ["LDA single point, 5 runs (8 atoms): from 5 s (320 k-points, light settings) to 10 s (792 k-points) on 4 vCPUs (AMD EPYC), summing to 35 s.", "LDA relaxation (8 atoms, 320 k-points, 9 steps): 15 s on 4 vCPUs (AMD EPYC).", "LDA relaxation (8 atoms, 792 k-points, 5 steps): 7 s on 16 vCPUs (AMD EPYC).", "LDA single point with band energies (8 atoms, 400 k-points, bands at 345 k-points): 13 s on 4 vCPUs (AMD EPYC).", "Together these used 6.1 vCPU-minutes."]}}